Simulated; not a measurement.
{"material": "amorphous Sm₀.₈Nb₀.₂O₁.₇ on GaN", "family": "amorphous insulators on GaN and silicon carbide", "design": {"channel": "GaN", "host": "Sm", "guest": "Nb", "share": 0.2, "nitrogen": 0}, "what": "one periodic stack of amorphous Sm₀.₈Nb₀.₂O₁.₇ and GaN(0001), with two interfaces", "formula": "Ga120Nb7Sm29H18N120O70", "method": "Quenched from the melt with the learned potential PET-MAD, and partly relaxed in r²SCAN (our DFT code) with the channel's inner planes held. The barriers use this stack's line-up, HSE06 edges for the channel, and dielectric-dependent PBE0 edges for the vibrating glass. The channel is two mirrored halves, whose backs are capped with hydrogen and face each other across a gap.", "check_against_measurements": {"summary": "Barriers for holes were compared with 18 photoemission values from three groups, mostly of simple oxides on GaN. A change of insulator within one group's values was 0.63 eV off, against 1.03 eV for predicting no change, but among the metal oxides alone it was hardly better than predicting no change. Barriers for electrons failed the same check (1.6 eV off, no better than no change), and oxynitrides, the interface's own dipole and the other properties are unchecked.", "properties": {"barrier for holes": {"bar": "missed, with an error in a change of 0.63 eV, where 0.5 was allowed and predicting no change gives 1.03", "least_change_taken_as_resolved": "0.65 eV"}}, "failed": {"barrier for electrons": "an error in a change of 1.63 eV, against a bar of 0.50 and 1.60 for predicting no change"}}, "known_limit": "Against 12 measured cases on GaN and SiC, ten of this method's conduction edges were within about 0.8 eV, as often high as low. MgO's was about 3 eV too low, and that of an oxide of Al and Ti 1.5 eV too high. So a change in the barrier for electrons between insulators was no better than predicting none. Where our DFT code holds a lanthanide's 4f shell in the core, it uses pslibrary's PAW files with an added f projector. That projector was set by agreement with VASP, so a repeat in VASP isn't wholly independent.", "caveats": ["The learned potential treated Sm as Y. DFT has Sm with its 4f shell in the core, so the edges leave out any 4f levels.", "By our own rule, a cell is partly crystallised if its cations' strongest Bragg peak is over half a perfect crystal's. Glassy ones have 0.15 to 0.4 of it, and some lie between.", "The hybrid's gaps of these glasses can miss those of real films by about 2 eV either way. Silica's is 9.9 eV against a measured 8.9 (Afanas'ev and Stesmans, 2000), and MgO's barriers on GaN are 2.3 eV for holes and 0.1 for electrons, against a measured 1.2 and 2.8 (Supardan and colleagues, 2019)."], "quench_ps": 13.8, "partly_crystallised": false, "strongest_bragg_peak_of_the_cations": 0.342, "barriers_ev": {"electrons": 1.565, "holes": 0.588}, "r2scan_gap_at_one_k_point_ev": 2.369, "largest_force_left_ev_angstrom": 0.124, "structure_from_learned_potential": {"lattice_angstrom": [[9.567, 5.524, 0.0], [-9.567, 5.524, 0.0], [0.0, 0.0, 45.318]], "sites_fractional": [["Ga", 0.0016, 0.508, 0.6113], ["Ga", 0.166, 0.8425, 0.6191], ["Ga", 0.9973, 0.0048, 0.6186], ["Ga", 0.1698, 0.3401, 0.61], ["Ga", 0.336, 0.6748, 0.6203], ["Ga", 0.3334, 0.173, 0.619], ["Ga", 0.5076, 0.5059, 0.6231], ["Ga", 0.6687, 0.8397, 0.6204], ["Ga", 0.4999, 0.0029, 0.6209], ["Ga", 0.6672, 0.3364, 0.621], ["Ga", 0.8362, 0.6747, 0.619], ["Ga", 0.8413, 0.1754, 0.6212], ["N", 0.1693, 0.6742, 0.6048], ["N", 0.3347, 0.0064, 0.6049], ["N", 0.1655, 0.1709, 0.6038], ["N", 0.3393, 0.507, 0.6061], ["N", 0.5011, 0.838, 0.6051], ["N", 0.5023, 0.3399, 0.6055], ["N", 0.6676, 0.6716, 0.6055], ["N", 0.8331, 0.0065, 0.6048], ["N", 0.6711, 0.1711, 0.6067], ["N", 0.8327, 0.5036, 0.6049], ["N", 0.0003, 0.8402, 0.604], ["N", 0.0032, 0.3418, 0.6032], ["Ga", 0.1693, 0.6698, 0.5611], ["Ga", 0.3343, 0.001, 0.5622], ["Ga", 0.1665, 0.1645, 0.5606], ["Ga", 0.3378, 0.5038, 0.5616], ["Ga", 0.5014, 0.8352, 0.5624], ["Ga", 0.5005, 0.3347, 0.5627], ["Ga", 0.6665, 0.6676, 0.5626], ["Ga", 0.8326, 0.0001, 0.5622], ["Ga", 0.6668, 0.1668, 0.5632], ["Ga", 0.8305, 0.5, 0.5612], ["Ga", 0.9999, 0.8339, 0.5616], ["Ga", 0.9979, 0.3322, 0.5597], ["N", 0.0, 0.5, 0.5477], ["N", 0.1667, 0.8333, 0.5477], ["N", 0.0, 0.0, 0.5477], ["N", 0.1667, 0.3333, 0.5477], ["N", 0.3333, 0.6667, 0.5477], ["N", 0.3333, 0.1667, 0.5477], ["N", 0.5, 0.5, 0.5477], ["N", 0.6667, 0.8333, 0.5477], ["N", 0.5, 0.0, 0.5477], ["N", 0.6667, 0.3333, 0.5477], ["N", 0.8333, 0.6667, 0.5477], ["N", 0.8333, 0.1667, 0.5477], ["Ga", 0.0, 0.5, 0.5045], ["Ga", 0.1667, 0.8333, 0.5045], ["Ga", 0.0, 0.0, 0.5045], ["Ga", 0.1667, 0.3333, 0.5045], ["Ga", 0.3333, 0.6667, 0.5045], ["Ga", 0.3333, 0.1667, 0.5045], ["Ga", 0.5, 0.5, 0.5045], ["Ga", 0.6667, 0.8333, 0.5045], ["Ga", 0.5, 0.0, 0.5045], ["Ga", 0.6667, 0.3333, 0.5045], ["Ga", 0.8333, 0.6667, 0.5045], ["Ga", 0.8333, 0.1667, 0.5045], ["N", 0.1667, 0.6667, 0.4904], ["N", 0.3333, 1.0, 0.4904], ["N", 0.1667, 0.1667, 0.4904], ["N", 0.3333, 0.5, 0.4904], ["N", 0.5, 0.8333, 0.4904], ["N", 0.5, 0.3333, 0.4904], ["N", 0.6667, 0.6667, 0.4904], ["N", 0.8333, 1.0, 0.4904], ["N", 0.6667, 0.1667, 0.4904], ["N", 0.8333, 0.5, 0.4904], ["N", 0.0, 0.8333, 0.4904], ["N", 1.0, 0.3333, 0.4904], ["Ga", 0.1667, 0.6667, 0.4472], ["Ga", 0.3333, 1.0, 0.4472], ["Ga", 0.1667, 0.1667, 0.4472], ["Ga", 0.3333, 0.5, 0.4472], ["Ga", 0.5, 0.8333, 0.4472], ["Ga", 0.5, 0.3333, 0.4472], ["Ga", 0.6667, 0.6667, 0.4472], ["Ga", 0.8333, 1.0, 0.4472], ["Ga", 0.6667, 0.1667, 0.4472], ["Ga", 0.8333, 0.5, 0.4472], ["Ga", 0.0, 0.8333, 0.4472], ["Ga", 1.0, 0.3333, 0.4472], ["N", 0.0, 0.5, 0.4331], ["N", 0.1667, 0.8333, 0.4331], ["N", 0.0, 0.0, 0.4331], ["N", 0.1667, 0.3333, 0.4331], ["N", 0.3333, 0.6667, 0.4331], ["N", 0.3333, 0.1667, 0.4331], ["N", 0.5, 0.5, 0.4331], ["N", 0.6667, 0.8333, 0.4331], ["N", 0.5, 0.0, 0.4331], ["N", 0.6667, 0.3333, 0.4331], ["N", 0.8333, 0.6667, 0.4331], ["N", 0.8333, 0.1667, 0.4331], ["Ga", 0.0, 0.5, 0.3899], ["Ga", 0.1667, 0.8333, 0.3899], ["Ga", 0.0, 0.0, 0.3899], ["Ga", 0.1667, 0.3333, 0.3899], ["Ga", 0.3333, 0.6667, 0.3899], ["Ga", 0.3333, 0.1667, 0.3899], ["Ga", 0.5, 0.5, 0.3899], ["Ga", 0.6667, 0.8333, 0.3899], ["Ga", 0.5, 0.0, 0.3899], ["Ga", 0.6667, 0.3333, 0.3899], ["Ga", 0.8333, 0.6667, 0.3899], ["Ga", 0.8333, 0.1667, 0.3899], ["N", 0.1667, 0.6667, 0.3758], ["N", 0.3333, 1.0, 0.3758], ["N", 0.1667, 0.1667, 0.3758], ["N", 0.3333, 0.5, 0.3758], ["N", 0.5, 0.8333, 0.3758], ["N", 0.5, 0.3333, 0.3758], ["N", 0.6667, 0.6667, 0.3758], ["N", 0.8333, 1.0, 0.3758], ["N", 0.6667, 0.1667, 0.3758], ["N", 0.8333, 0.5, 0.3758], ["N", 0.0, 0.8333, 0.3758], ["N", 1.0, 0.3333, 0.3758], ["H", 0.3333, 1.0, 0.3533], ["H", 0.1667, 0.1667, 0.3533], ["H", 0.3333, 0.5, 0.3533], ["H", 0.5, 0.8333, 0.3533], ["H", 0.6667, 0.6667, 0.3533], ["H", 0.6667, 0.1667, 0.3533], ["H", 0.8333, 0.5, 0.3533], ["H", 0.0, 0.8333, 0.3533], ["H", 1.0, 0.3333, 0.3533], ["Ga", 0.9968, 0.4952, 0.0005], ["Ga", 0.1715, 0.8313, 0.9999], ["Ga", 0.0018, 0.9954, 0.9992], ["Ga", 0.1659, 0.3316, 0.9975], ["Ga", 0.3271, 0.6584, 0.9989], ["Ga", 0.3345, 0.161, 0.9991], ["Ga", 0.5017, 0.4973, 0.0006], ["Ga", 0.6697, 0.8283, 0.0005], ["Ga", 0.5015, 0.9913, 0.9985], ["Ga", 0.667, 0.3301, 0.0076], ["Ga", 0.834, 0.6657, 0.0021], ["Ga", 0.837, 0.161, 0.9992], ["N", 0.1646, 0.662, 0.0145], ["N", 0.3389, 0.9982, 0.0142], ["N", 0.1682, 0.1652, 0.0128], ["N", 0.3329, 0.4947, 0.0134], ["N", 0.4988, 0.8247, 0.0135], ["N", 0.4987, 0.3284, 0.0146], ["N", 0.6663, 0.6625, 0.0156], ["N", 0.8354, 0.9953, 0.0146], ["N", 0.6687, 0.162, 0.013], ["N", 0.832, 0.4975, 0.0155], ["N", 0.0039, 0.8318, 0.0144], ["N", 0.9996, 0.3283, 0.0139], ["Ga", 0.167, 0.6666, 0.0572], ["Ga", 0.3341, 0.9998, 0.0569], ["Ga", 0.1666, 0.1669, 0.0563], ["Ga", 0.3326, 0.4993, 0.0567], ["Ga", 0.4995, 0.8316, 0.0567], ["Ga", 0.498, 0.3327, 0.0581], ["Ga", 0.6665, 0.6665, 0.0579], ["Ga", 0.834, 0.9991, 0.0572], ["Ga", 0.6669, 0.1637, 0.0576], ["Ga", 0.835, 0.5014, 0.0586], ["Ga", 0.0014, 0.8342, 0.0573], ["Ga", 0.0005, 0.3324, 0.0568], ["N", 0.0, 0.5, 0.0714], ["N", 0.1667, 0.8333, 0.0714], ["N", 0.0, 0.0, 0.0714], ["N", 0.1667, 0.3333, 0.0714], ["N", 0.3333, 0.6667, 0.0714], ["N", 0.3333, 0.1667, 0.0714], ["N", 0.5, 0.5, 0.0714], ["N", 0.6667, 0.8333, 0.0714], ["N", 0.5, 0.0, 0.0714], ["N", 0.6667, 0.3333, 0.0714], ["N", 0.8333, 0.6667, 0.0714], ["N", 0.8333, 0.1667, 0.0714], ["Ga", 0.0, 0.5, 0.1146], ["Ga", 0.1667, 0.8333, 0.1146], ["Ga", 0.0, 0.0, 0.1146], ["Ga", 0.1667, 0.3333, 0.1146], ["Ga", 0.3333, 0.6667, 0.1146], ["Ga", 0.3333, 0.1667, 0.1146], ["Ga", 0.5, 0.5, 0.1146], ["Ga", 0.6667, 0.8333, 0.1146], ["Ga", 0.5, 0.0, 0.1146], ["Ga", 0.6667, 0.3333, 0.1146], ["Ga", 0.8333, 0.6667, 0.1146], ["Ga", 0.8333, 0.1667, 0.1146], ["N", 0.1667, 0.6667, 0.1287], ["N", 0.3333, 1.0, 0.1287], ["N", 0.1667, 0.1667, 0.1287], ["N", 0.3333, 0.5, 0.1287], ["N", 0.5, 0.8333, 0.1287], ["N", 0.5, 0.3333, 0.1287], ["N", 0.6667, 0.6667, 0.1287], ["N", 0.8333, 1.0, 0.1287], ["N", 0.6667, 0.1667, 0.1287], ["N", 0.8333, 0.5, 0.1287], ["N", 0.0, 0.8333, 0.1287], ["N", 1.0, 0.3333, 0.1287], ["Ga", 0.1667, 0.6667, 0.1719], ["Ga", 0.3333, 1.0, 0.1719], ["Ga", 0.1667, 0.1667, 0.1719], ["Ga", 0.3333, 0.5, 0.1719], ["Ga", 0.5, 0.8333, 0.1719], ["Ga", 0.5, 0.3333, 0.1719], ["Ga", 0.6667, 0.6667, 0.1719], ["Ga", 0.8333, 1.0, 0.1719], ["Ga", 0.6667, 0.1667, 0.1719], ["Ga", 0.8333, 0.5, 0.1719], ["Ga", 0.0, 0.8333, 0.1719], ["Ga", 1.0, 0.3333, 0.1719], ["N", 0.0, 0.5, 0.1861], ["N", 0.1667, 0.8333, 0.1861], ["N", 0.0, 0.0, 0.1861], ["N", 0.1667, 0.3333, 0.1861], ["N", 0.3333, 0.6667, 0.1861], ["N", 0.3333, 0.1667, 0.1861], ["N", 0.5, 0.5, 0.1861], ["N", 0.6667, 0.8333, 0.1861], ["N", 0.5, 0.0, 0.1861], ["N", 0.6667, 0.3333, 0.1861], ["N", 0.8333, 0.6667, 0.1861], ["N", 0.8333, 0.1667, 0.1861], ["Ga", 0.0, 0.5, 0.2292], ["Ga", 0.1667, 0.8333, 0.2292], ["Ga", 0.0, 0.0, 0.2292], ["Ga", 0.1667, 0.3333, 0.2292], ["Ga", 0.3333, 0.6667, 0.2292], ["Ga", 0.3333, 0.1667, 0.2292], ["Ga", 0.5, 0.5, 0.2292], ["Ga", 0.6667, 0.8333, 0.2292], ["Ga", 0.5, 0.0, 0.2292], ["Ga", 0.6667, 0.3333, 0.2292], ["Ga", 0.8333, 0.6667, 0.2292], ["Ga", 0.8333, 0.1667, 0.2292], ["N", 0.1667, 0.6667, 0.2434], ["N", 0.3333, 1.0, 0.2434], ["N", 0.1667, 0.1667, 0.2434], ["N", 0.3333, 0.5, 0.2434], ["N", 0.5, 0.8333, 0.2434], ["N", 0.5, 0.3333, 0.2434], ["N", 0.6667, 0.6667, 0.2434], ["N", 0.8333, 1.0, 0.2434], ["N", 0.6667, 0.1667, 0.2434], ["N", 0.8333, 0.5, 0.2434], ["N", 0.0, 0.8333, 0.2434], ["N", 1.0, 0.3333, 0.2434], ["H", 0.3333, 1.0, 0.2659], ["H", 0.1667, 0.1667, 0.2659], ["H", 0.3333, 0.5, 0.2659], ["H", 0.5, 0.8333, 0.2659], ["H", 0.6667, 0.6667, 0.2659], ["H", 0.6667, 0.1667, 0.2659], ["H", 0.8333, 0.5, 0.2659], ["H", 0.0, 0.8333, 0.2659], ["H", 1.0, 0.3333, 0.2659], ["Sm", 0.3447, 0.8865, 0.8066], ["O", 0.3168, 0.1902, 0.6586], ["O", 0.9823, 0.1199, 0.9074], ["O", 0.1339, 0.8472, 0.7198], ["O", 0.6882, 0.945, 0.907], ["Sm", 0.714, 0.9744, 0.8147], ["O", 0.4678, 0.1196, 0.888], ["O", 0.9704, 0.4789, 0.9614], ["O", 0.7268, 0.5092, 0.9114], ["Sm", 0.157, 0.2118, 0.6853], ["O", 0.8327, 0.6681, 0.962], ["O", 0.7575, 0.6175, 0.8542], ["O", 0.1391, 0.0876, 0.7813], ["O", 0.056, 0.2733, 0.8102], ["Sm", 0.1967, 0.523, 0.7456], ["O", 0.7194, 0.3575, 0.8326], ["O", 0.2826, 0.5302, 0.7888], ["O", 0.3901, 0.4905, 0.8381], ["O", 0.2846, 0.6919, 0.8327], ["O", 0.3311, 0.703, 0.7212], ["O", 0.4553, 0.0887, 0.7783], ["O", 0.4218, 0.0094, 0.7198], ["O", 0.9042, 0.2116, 0.6591], ["Sm", 0.9916, 0.8541, 0.6863], ["O", 0.2395, 0.9394, 0.8425], ["O", 0.8336, 0.1188, 0.9595], ["O", 0.5424, 0.048, 0.8289], ["O", 0.6836, 0.8194, 0.9597], ["Sm", 0.2666, 0.0289, 0.7498], ["Sm", 0.7068, 0.5299, 0.6907], ["Sm", 0.5769, 0.0077, 0.875], ["Sm", 0.3629, 0.0048, 0.9319], ["O", 0.5058, 0.9692, 0.9586], ["Sm", 0.4919, 0.7817, 0.9339], ["O", 0.0078, 0.634, 0.8402], ["Sm", 0.1915, 0.7616, 0.8716], ["O", 0.8366, 0.8121, 0.9143], ["O", 0.331, 0.681, 0.6601], ["Nb", 0.4379, 0.6468, 0.8168], ["O", 0.5009, 0.8379, 0.787], ["Nb", 0.6138, 0.2141, 0.805], ["O", 0.0018, 0.0218, 0.6588], ["Nb", 0.8317, 0.3479, 0.7462], ["O", 0.3849, 0.8383, 0.9001], ["O", 0.1642, 0.8477, 0.7812], ["Nb", 0.6729, 0.6091, 0.9339], ["O", 0.9865, 0.0671, 0.715], ["Sm", 0.0807, 0.4938, 0.8193], ["O", 0.5642, 0.3472, 0.7184], ["Sm", 0.0123, 0.7845, 0.9312], ["Sm", 0.9879, 0.6939, 0.7522], ["O", 0.1818, 0.952, 0.9014], ["O", 0.8696, 0.9291, 0.8377], ["O", 0.524, 0.5295, 0.6634], ["O", 0.5329, 0.4962, 0.9609], ["Nb", 0.422, 0.38, 0.7324], ["Sm", 0.2701, 0.2909, 0.811], ["Sm", 0.8562, 0.4925, 0.8727], ["Sm", 0.7217, 0.5513, 0.8103], ["O", 0.1596, 0.3366, 0.9565], ["O", 0.5892, 0.6441, 0.7955], ["Nb", 0.8408, 0.9921, 0.9336], ["Sm", 0.7989, 0.0386, 0.6889], ["O", 0.4292, 0.2328, 0.8322], ["O", 0.2973, 0.1867, 0.716], ["O", 0.1539, 0.1223, 0.8442], ["O", 0.6389, 0.8701, 0.7199], ["O", 0.5601, 0.65, 0.9084], ["O", 0.3035, 0.638, 0.9582], ["Sm", 0.2966, 0.8309, 0.689], ["O", 0.4054, 0.3413, 0.7713], ["O", 0.8708, 0.49, 0.7204], ["O", 0.7359, 0.1654, 0.7855], ["O", 0.6606, 0.3465, 0.6609], ["O", 0.3022, 0.2501, 0.8915], ["O", 0.5626, 0.8007, 0.8452], ["Sm", 0.1159, 0.4956, 0.9331], ["O", 0.7087, 0.3793, 0.7746], ["Sm", 0.7089, 0.7586, 0.7532], ["O", 0.9913, 0.3206, 0.7414], ["Sm", 0.5702, 0.9862, 0.7476], ["O", 0.0164, 0.4021, 0.8657], ["O", 0.0103, 0.5204, 0.7722], ["Sm", 0.1859, 0.1826, 0.9324], ["O", 0.3399, 0.1596, 0.9587], ["O", 0.7997, 0.9657, 0.7719], ["O", 0.8494, 0.6776, 0.6589], ["O", 0.4788, 0.0022, 0.6609], ["Nb", 0.3214, 0.131, 0.8656], ["Sm", 0.4816, 0.1772, 0.6852], ["O", 0.2672, 0.403, 0.7167], ["Sm", 0.7236, 0.7758, 0.8715], ["O", 0.0037, 0.9922, 0.9575], ["Sm", 0.4944, 0.6881, 0.6891], ["O", 0.6712, 0.8545, 0.6607], ["O", 0.8382, 0.7228, 0.7211], ["O", 0.7772, 0.1102, 0.854], ["O", 0.7282, 0.1812, 0.7235], ["O", 0.041, 0.6287, 0.9049], ["Sm", 0.9918, 0.1885, 0.8588], ["O", 0.1494, 0.8393, 0.6587], ["Sm", 0.0435, 0.9144, 0.8163], ["Sm", 0.9905, 0.1418, 0.7626], ["O", 0.5486, 0.576, 0.7251], ["O", 0.1864, 0.8447, 0.9599], ["O", 0.8686, 0.7331, 0.7851]]}, "structure_after_r2scan": {"lattice_angstrom": [[9.567, 5.524, 0.0], [-9.567, 5.524, 0.0], [0.0, 0.0, 45.318]], "sites_fractional": [["Ga", 0.0018, 0.5082, 0.6119], ["Ga", 0.1671, 0.8463, 0.6185], ["Ga", 0.9951, 0.0033, 0.6175], ["Ga", 0.1697, 0.3389, 0.6095], ["Ga", 0.3338, 0.6713, 0.6202], ["Ga", 0.3291, 0.1747, 0.617], ["Ga", 0.5082, 0.5027, 0.6221], ["Ga", 0.6669, 0.8369, 0.619], ["Ga", 0.5023, 0.0016, 0.6198], ["Ga", 0.6677, 0.3345, 0.6198], ["Ga", 0.8367, 0.6743, 0.6189], ["Ga", 0.8465, 0.179, 0.6204], ["N", 0.1688, 0.6757, 0.605], ["N", 0.3375, 0.0094, 0.6046], ["N", 0.1611, 0.1687, 0.6021], ["N", 0.3397, 0.5055, 0.6057], ["N", 0.498, 0.8343, 0.6046], ["N", 0.503, 0.3382, 0.6046], ["N", 0.6685, 0.6701, 0.6049], ["N", 0.8309, 0.0065, 0.6041], ["N", 0.6736, 0.1702, 0.606], ["N", 0.8331, 0.5033, 0.6046], ["N", 0.0001, 0.8398, 0.6035], ["N", 0.005, 0.3441, 0.6023], ["Ga", 0.169, 0.6698, 0.5614], ["Ga", 0.3348, 0.0014, 0.562], ["Ga", 0.1658, 0.1644, 0.5599], ["Ga", 0.338, 0.5037, 0.5616], ["Ga", 0.5006, 0.8344, 0.5622], ["Ga", 0.5008, 0.3347, 0.5622], ["Ga", 0.6668, 0.6673, 0.5625], ["Ga", 0.8323, 0.0004, 0.5619], ["Ga", 0.6672, 0.1666, 0.5629], ["Ga", 0.8309, 0.5002, 0.5613], ["Ga", 0.9997, 0.8338, 0.5615], ["Ga", 0.9981, 0.3327, 0.5595], ["N", 0.0, 0.5, 0.5477], ["N", 0.1667, 0.8333, 0.5477], ["N", 0.0, 0.0, 0.5477], ["N", 0.1667, 0.3333, 0.5477], ["N", 0.3333, 0.6667, 0.5477], ["N", 0.3333, 0.1667, 0.5477], ["N", 0.5, 0.5, 0.5477], ["N", 0.6667, 0.8333, 0.5477], ["N", 0.5, 0.0, 0.5477], ["N", 0.6667, 0.3333, 0.5477], ["N", 0.8333, 0.6667, 0.5477], ["N", 0.8333, 0.1667, 0.5477], ["Ga", 0.0, 0.5, 0.5045], ["Ga", 0.1667, 0.8333, 0.5045], ["Ga", 0.0, 0.0, 0.5045], ["Ga", 0.1667, 0.3333, 0.5045], ["Ga", 0.3333, 0.6667, 0.5045], ["Ga", 0.3333, 0.1667, 0.5045], ["Ga", 0.5, 0.5, 0.5045], ["Ga", 0.6667, 0.8333, 0.5045], ["Ga", 0.5, 0.0, 0.5045], ["Ga", 0.6667, 0.3333, 0.5045], ["Ga", 0.8333, 0.6667, 0.5045], ["Ga", 0.8333, 0.1667, 0.5045], ["N", 0.1667, 0.6667, 0.4904], ["N", 0.3333, 1.0, 0.4904], ["N", 0.1667, 0.1667, 0.4904], ["N", 0.3333, 0.5, 0.4904], ["N", 0.5, 0.8333, 0.4904], ["N", 0.5, 0.3333, 0.4904], ["N", 0.6667, 0.6667, 0.4904], ["N", 0.8333, 1.0, 0.4904], ["N", 0.6667, 0.1667, 0.4904], ["N", 0.8333, 0.5, 0.4904], ["N", 0.0, 0.8333, 0.4904], ["N", 1.0, 0.3333, 0.4904], ["Ga", 0.1667, 0.6667, 0.4472], ["Ga", 0.3333, 1.0, 0.4472], ["Ga", 0.1667, 0.1667, 0.4472], ["Ga", 0.3333, 0.5, 0.4472], ["Ga", 0.5, 0.8333, 0.4472], ["Ga", 0.5, 0.3333, 0.4472], ["Ga", 0.6667, 0.6667, 0.4472], ["Ga", 0.8333, 1.0, 0.4472], ["Ga", 0.6667, 0.1667, 0.4472], ["Ga", 0.8333, 0.5, 0.4472], ["Ga", 0.0, 0.8333, 0.4472], ["Ga", 1.0, 0.3333, 0.4472], ["N", 0.0, 0.5, 0.4331], ["N", 0.1667, 0.8333, 0.4331], ["N", 0.0, 0.0, 0.4331], ["N", 0.1667, 0.3333, 0.4331], ["N", 0.3333, 0.6667, 0.4331], ["N", 0.3333, 0.1667, 0.4331], ["N", 0.5, 0.5, 0.4331], ["N", 0.6667, 0.8333, 0.4331], ["N", 0.5, 0.0, 0.4331], ["N", 0.6667, 0.3333, 0.4331], ["N", 0.8333, 0.6667, 0.4331], ["N", 0.8333, 0.1667, 0.4331], ["Ga", 0.0, 0.5, 0.3899], ["Ga", 0.1667, 0.8333, 0.3899], ["Ga", 0.0, 0.0, 0.3899], ["Ga", 0.1667, 0.3333, 0.3899], ["Ga", 0.3333, 0.6667, 0.3899], ["Ga", 0.3333, 0.1667, 0.3899], ["Ga", 0.5, 0.5, 0.3899], ["Ga", 0.6667, 0.8333, 0.3899], ["Ga", 0.5, 0.0, 0.3899], ["Ga", 0.6667, 0.3333, 0.3899], ["Ga", 0.8333, 0.6667, 0.3899], ["Ga", 0.8333, 0.1667, 0.3899], ["N", 0.1667, 0.6667, 0.3758], ["N", 0.3333, 1.0, 0.3758], ["N", 0.1667, 0.1667, 0.3758], ["N", 0.3333, 0.5, 0.3758], ["N", 0.5, 0.8333, 0.3758], ["N", 0.5, 0.3333, 0.3758], ["N", 0.6667, 0.6667, 0.3758], ["N", 0.8333, 1.0, 0.3758], ["N", 0.6667, 0.1667, 0.3758], ["N", 0.8333, 0.5, 0.3758], ["N", 0.0, 0.8333, 0.3758], ["N", 1.0, 0.3333, 0.3758], ["H", 0.3333, 1.0, 0.3533], ["H", 0.1667, 0.1667, 0.3533], ["H", 0.3333, 0.5, 0.3533], ["H", 0.5, 0.8333, 0.3533], ["H", 0.6667, 0.6667, 0.3533], ["H", 0.6667, 0.1667, 0.3533], ["H", 0.8333, 0.5, 0.3533], ["H", 0.0, 0.8333, 0.3533], ["H", 1.0, 0.3333, 0.3533], ["Ga", 0.9935, 0.4928, 0.0005], ["Ga", 0.1706, 0.8309, 0.0013], ["Ga", 0.999, 0.994, 0.0005], ["Ga", 0.1638, 0.3299, 0.9987], ["Ga", 0.321, 0.6544, 0.9999], ["Ga", 0.3346, 0.1616, 0.0008], ["Ga", 0.4988, 0.4973, 0.0022], ["Ga", 0.6669, 0.8271, 0.0019], ["Ga", 0.5, 0.9895, 0.9996], ["Ga", 0.6668, 0.3304, 0.0071], ["Ga", 0.8305, 0.6631, 0.0031], ["Ga", 0.8352, 0.1611, 0.9995], ["N", 0.1602, 0.6596, 0.0151], ["N", 0.3384, 0.9978, 0.0151], ["N", 0.1665, 0.1633, 0.0135], ["N", 0.3297, 0.4931, 0.0145], ["N", 0.4949, 0.8213, 0.0142], ["N", 0.4995, 0.3296, 0.0153], ["N", 0.6646, 0.6619, 0.0165], ["N", 0.8333, 0.9952, 0.0151], ["N", 0.6673, 0.1618, 0.0134], ["N", 0.8309, 0.4965, 0.0162], ["N", 0.0013, 0.8299, 0.0148], ["N", 0.9977, 0.3272, 0.0145], ["Ga", 0.1661, 0.6659, 0.0574], ["Ga", 0.3342, 0.9998, 0.0574], ["Ga", 0.1663, 0.1668, 0.0567], ["Ga", 0.332, 0.4992, 0.0571], ["Ga", 0.4988, 0.831, 0.057], ["Ga", 0.4986, 0.3329, 0.0583], ["Ga", 0.6664, 0.6665, 0.0583], ["Ga", 0.8338, 0.9995, 0.0575], ["Ga", 0.6669, 0.1642, 0.0575], ["Ga", 0.8347, 0.501, 0.0587], ["Ga", 0.0009, 0.8338, 0.0575], ["Ga", 0.0001, 0.3325, 0.057], ["N", 0.0, 0.5, 0.0714], ["N", 0.1667, 0.8333, 0.0714], ["N", 0.0, 0.0, 0.0714], ["N", 0.1667, 0.3333, 0.0714], ["N", 0.3333, 0.6667, 0.0714], ["N", 0.3333, 0.1667, 0.0714], ["N", 0.5, 0.5, 0.0714], ["N", 0.6667, 0.8333, 0.0714], ["N", 0.5, 0.0, 0.0714], ["N", 0.6667, 0.3333, 0.0714], ["N", 0.8333, 0.6667, 0.0714], ["N", 0.8333, 0.1667, 0.0714], ["Ga", 0.0, 0.5, 0.1146], ["Ga", 0.1667, 0.8333, 0.1146], ["Ga", 0.0, 0.0, 0.1146], ["Ga", 0.1667, 0.3333, 0.1146], ["Ga", 0.3333, 0.6667, 0.1146], ["Ga", 0.3333, 0.1667, 0.1146], ["Ga", 0.5, 0.5, 0.1146], ["Ga", 0.6667, 0.8333, 0.1146], ["Ga", 0.5, 0.0, 0.1146], ["Ga", 0.6667, 0.3333, 0.1146], ["Ga", 0.8333, 0.6667, 0.1146], ["Ga", 0.8333, 0.1667, 0.1146], ["N", 0.1667, 0.6667, 0.1287], ["N", 0.3333, 1.0, 0.1287], ["N", 0.1667, 0.1667, 0.1287], ["N", 0.3333, 0.5, 0.1287], ["N", 0.5, 0.8333, 0.1287], ["N", 0.5, 0.3333, 0.1287], ["N", 0.6667, 0.6667, 0.1287], ["N", 0.8333, 1.0, 0.1287], ["N", 0.6667, 0.1667, 0.1287], ["N", 0.8333, 0.5, 0.1287], ["N", 0.0, 0.8333, 0.1287], ["N", 1.0, 0.3333, 0.1287], ["Ga", 0.1667, 0.6667, 0.1719], ["Ga", 0.3333, 1.0, 0.1719], ["Ga", 0.1667, 0.1667, 0.1719], ["Ga", 0.3333, 0.5, 0.1719], ["Ga", 0.5, 0.8333, 0.1719], ["Ga", 0.5, 0.3333, 0.1719], ["Ga", 0.6667, 0.6667, 0.1719], ["Ga", 0.8333, 1.0, 0.1719], ["Ga", 0.6667, 0.1667, 0.1719], ["Ga", 0.8333, 0.5, 0.1719], ["Ga", 0.0, 0.8333, 0.1719], ["Ga", 1.0, 0.3333, 0.1719], ["N", 0.0, 0.5, 0.1861], ["N", 0.1667, 0.8333, 0.1861], ["N", 0.0, 0.0, 0.1861], ["N", 0.1667, 0.3333, 0.1861], ["N", 0.3333, 0.6667, 0.1861], ["N", 0.3333, 0.1667, 0.1861], ["N", 0.5, 0.5, 0.1861], ["N", 0.6667, 0.8333, 0.1861], ["N", 0.5, 0.0, 0.1861], ["N", 0.6667, 0.3333, 0.1861], ["N", 0.8333, 0.6667, 0.1861], ["N", 0.8333, 0.1667, 0.1861], ["Ga", 0.0, 0.5, 0.2292], ["Ga", 0.1667, 0.8333, 0.2292], ["Ga", 0.0, 0.0, 0.2292], ["Ga", 0.1667, 0.3333, 0.2292], ["Ga", 0.3333, 0.6667, 0.2292], ["Ga", 0.3333, 0.1667, 0.2292], ["Ga", 0.5, 0.5, 0.2292], ["Ga", 0.6667, 0.8333, 0.2292], ["Ga", 0.5, 0.0, 0.2292], ["Ga", 0.6667, 0.3333, 0.2292], ["Ga", 0.8333, 0.6667, 0.2292], ["Ga", 0.8333, 0.1667, 0.2292], ["N", 0.1667, 0.6667, 0.2434], ["N", 0.3333, 1.0, 0.2434], ["N", 0.1667, 0.1667, 0.2434], ["N", 0.3333, 0.5, 0.2434], ["N", 0.5, 0.8333, 0.2434], ["N", 0.5, 0.3333, 0.2434], ["N", 0.6667, 0.6667, 0.2434], ["N", 0.8333, 1.0, 0.2434], ["N", 0.6667, 0.1667, 0.2434], ["N", 0.8333, 0.5, 0.2434], ["N", 0.0, 0.8333, 0.2434], ["N", 1.0, 0.3333, 0.2434], ["H", 0.3333, 1.0, 0.2659], ["H", 0.1667, 0.1667, 0.2659], ["H", 0.3333, 0.5, 0.2659], ["H", 0.5, 0.8333, 0.2659], ["H", 0.6667, 0.6667, 0.2659], ["H", 0.6667, 0.1667, 0.2659], ["H", 0.8333, 0.5, 0.2659], ["H", 0.0, 0.8333, 0.2659], ["H", 1.0, 0.3333, 0.2659], ["Sm", 0.3552, 0.8867, 0.8081], ["O", 0.3042, 0.2074, 0.6552], ["O", 0.9734, 0.1048, 0.9097], ["O", 0.138, 0.8458, 0.7195], ["O", 0.6811, 0.9353, 0.9088], ["Sm", 0.7227, 0.9747, 0.8156], ["O", 0.4734, 0.1313, 0.8891], ["O", 0.9521, 0.4624, 0.9619], ["O", 0.6947, 0.4683, 0.9169], ["Sm", 0.1375, 0.2295, 0.6823], ["O", 0.8198, 0.6526, 0.9634], ["O", 0.7341, 0.5889, 0.8608], ["O", 0.132, 0.0795, 0.7818], ["O", 0.0453, 0.2614, 0.8119], ["Sm", 0.2103, 0.5303, 0.747], ["O", 0.7353, 0.3487, 0.8326], ["O", 0.2848, 0.5105, 0.7903], ["O", 0.3736, 0.4869, 0.8428], ["O", 0.2708, 0.6766, 0.8321], ["O", 0.3565, 0.726, 0.7249], ["O", 0.4702, 0.0886, 0.7775], ["O", 0.424, 0.0135, 0.7174], ["O", 0.9242, 0.2281, 0.6577], ["Sm", 0.9922, 0.8661, 0.6874], ["O", 0.2519, 0.9386, 0.8458], ["O", 0.8274, 0.1164, 0.9601], ["O", 0.5635, 0.0559, 0.8273], ["O", 0.6809, 0.8161, 0.9616], ["Sm", 0.2751, 0.0383, 0.7501], ["Sm", 0.7141, 0.5227, 0.6909], ["Sm", 0.5742, 0.006, 0.8755], ["Sm", 0.3714, 0.0111, 0.9332], ["O", 0.5097, 0.9646, 0.9603], ["Sm", 0.4789, 0.7642, 0.9356], ["O", 0.9817, 0.6261, 0.8391], ["Sm", 0.1816, 0.7419, 0.8723], ["O", 0.8206, 0.7961, 0.9169], ["O", 0.3139, 0.6588, 0.6599], ["Nb", 0.4344, 0.6382, 0.8195], ["O", 0.4981, 0.8154, 0.7875], ["Nb", 0.6329, 0.22, 0.802], ["O", 0.9886, 0.0232, 0.6569], ["Nb", 0.8397, 0.3398, 0.745], ["O", 0.3764, 0.8317, 0.9014], ["O", 0.1739, 0.8461, 0.7811], ["Nb", 0.6608, 0.593, 0.9354], ["O", 0.978, 0.0648, 0.713], ["Sm", 0.0635, 0.4777, 0.8205], ["O", 0.5536, 0.3281, 0.7167], ["Sm", 0.0099, 0.7865, 0.9335], ["Sm", 0.9909, 0.6882, 0.752], ["O", 0.1812, 0.9648, 0.9036], ["O", 0.8633, 0.9078, 0.8379], ["O", 0.5292, 0.5186, 0.662], ["O", 0.5152, 0.4994, 0.9624], ["Nb", 0.4152, 0.368, 0.7294], ["Sm", 0.2729, 0.2928, 0.8105], ["Sm", 0.8318, 0.4678, 0.8782], ["Sm", 0.7482, 0.5544, 0.8145], ["O", 0.1504, 0.328, 0.9583], ["O", 0.5885, 0.6284, 0.8015], ["Nb", 0.8301, 0.9821, 0.9359], ["Sm", 0.7856, 0.0368, 0.6864], ["O", 0.432, 0.2348, 0.8332], ["O", 0.2799, 0.1834, 0.7126], ["O", 0.1552, 0.1142, 0.8442], ["O", 0.6456, 0.8562, 0.7177], ["O", 0.5477, 0.6312, 0.9095], ["O", 0.2836, 0.6249, 0.96], ["Sm", 0.2957, 0.8265, 0.6881], ["O", 0.3889, 0.3137, 0.7676], ["O", 0.8736, 0.4801, 0.7191], ["O", 0.765, 0.1821, 0.7847], ["O", 0.6639, 0.336, 0.6596], ["O", 0.2942, 0.255, 0.8901], ["O", 0.5493, 0.8007, 0.8466], ["Sm", 0.0989, 0.476, 0.9318], ["O", 0.7132, 0.3811, 0.7736], ["Sm", 0.7014, 0.7417, 0.7556], ["O", 0.0039, 0.3252, 0.7369], ["Sm", 0.5566, 0.9569, 0.7455], ["O", 0.0319, 0.4127, 0.8723], ["O", 0.0066, 0.5043, 0.7723], ["Sm", 0.1864, 0.1778, 0.9331], ["O", 0.3482, 0.1665, 0.9609], ["O", 0.7844, 0.9602, 0.7695], ["O", 0.8597, 0.679, 0.6583], ["O", 0.4898, 0.9947, 0.6598], ["Nb", 0.3242, 0.1353, 0.8664], ["Sm", 0.4621, 0.1698, 0.6805], ["O", 0.2828, 0.4241, 0.7132], ["Sm", 0.7111, 0.7659, 0.8731], ["O", 0.9959, 0.9841, 0.9593], ["Sm", 0.4913, 0.6726, 0.6887], ["O", 0.6634, 0.843, 0.6588], ["O", 0.84, 0.7174, 0.7218], ["O", 0.7882, 0.1068, 0.8577], ["O", 0.7334, 0.1703, 0.7241], ["O", 0.0216, 0.6216, 0.9065], ["Sm", 0.0084, 0.1933, 0.8627], ["O", 0.1637, 0.8695, 0.6578], ["Sm", 0.0486, 0.9064, 0.8175], ["Sm", 0.984, 0.137, 0.7617], ["O", 0.5534, 0.5626, 0.725], ["O", 0.1915, 0.8469, 0.9618], ["O", 0.8752, 0.7381, 0.785]]}, "definitions": "The barrier for holes is the channel's valence edge less the insulator's, and that for electrons is the insulator's conduction edge less the channel's. By our own rule, the glass's valence edge passes over one filled level for every 20 anions, which in oxides usually puts it 0.2 to 0.7 eV under the highest, and with nitrogen can put it further. Its conduction edge passes over up to as many empty levels that are spread over fewer than ten atoms.", "run_times": ["r²SCAN and HSE06 on the channel's crystal in our DFT code (4 atoms): 11 s on 16 vCPUs (Intel Xeon).", "melt, quench and vibrations of the glass with PET-MAD, 6 runs (97 atoms): 1,228 to 1,365 s each on 4 vCPUs (AMD EPYC).", "r²SCAN relaxation of the glass in our DFT code, 6 runs (97 atoms): 435 to 869 s each on 16 vCPUs (Intel Xeon).", "levels of the glass in our DFT code, once with HSE06 and twice with dielectric-dependent PBE0, 6 runs (97 atoms): 341 to 503 s each on 16 vCPUs (Intel Xeon).", "melt and quench of the insulator on the channel with PET-MAD, 10 runs (274 atoms): 863 to 1,478 s each on 16 vCPUs (AMD EPYC).", "r²SCAN relaxation of the stack in our DFT code, 10 runs (364 atoms): 474 to 1,004 s each on 16 vCPUs (Intel Xeon)."]}